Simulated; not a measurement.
{"series": "Core levels after adsorption of Mo(C6H6)2 on hydroxylated amorphous oxides", "what_changes": "the oxide", "about": "These values are gathered from the members' own records, and the series may have further members that aren't given here. A pair of members is compared in the methods that have both. The methods disagree on it if two put it in opposite orders, each by more than any stated margin, and it's otherwise too close to tell if one is within that margin. Signs are counted likewise. A percentage is null where the mean size is within the margin. Agreement between methods doesn't show that they're right.", "quantities": [{"quantity": "Mo 3d5/2 binding energy from the clean face's vacuum level, in eV", "methods_and_checks": ["Plane-wave PAW DFT in VASP 6.6.1, as the difference of total energies with and without a core hole, corrected on a surface for the hole's periodic images. Each functional takes the same structure, which r²SCAN+rVV10 in our DFT code relaxed, mostly from a learned potential's proposal. Each element's binding energies are tied to one measured line, so the functionals' agreement on their size shows little, and it's their changes between members that test them. The runs have a frozen core, and on our test molecules r²SCAN's 2p shifts of Al, Si, P and S were on average 6 to 7% larger than all-electron PySCF's, by up to 0.6 eV, and some metals' were off by as large a share or more. A small shift whose initial- and final-state parts nearly cancel can be off by a larger one. A member with unlike atoms of an element gives the sort that its note names. Unless the quantity names an element, that atom can be of another element from one member to the next, as the one that binds comes first. Outside metals each face has its own zero, its vacuum level, so a change of binding energy between faces includes that of their potentials, and spectra wouldn't show it as it stands. Members can differ in their site and coverage, and their own records have the known errors."], "members": [{"member": "amorphous Al₂O₃ with 7.2 OH per nm²", "note": "3d5/2 of Mo in Mo(C6H6)2 (which has no bond to the surface), bonded to 12 C; its sort is unchecked against measurements", "r²SCAN": 231.91, "HSE06": 231.99, "PBEsol": 231.99}, {"member": "amorphous SiO₂ with 4.1 OH per nm²", "note": "3d5/2 of Mo in Mo(C6H6)2 (which has no bond to the surface), bonded to 12 C; its sort is unchecked against measurements", "r²SCAN": 232.64, "HSE06": 232.72, "PBEsol": 232.74}], "agreement": {"margin": 0.1, "all methods": {"on_each_member's_sign": {"agree": 2, "disagree": 0}, "on_each_pair's_order": {"agree": 1, "disagree": 0}}, "HSE06 against r²SCAN": {"on_each_member's_sign": {"agree": 2, "disagree": 0}, "on_each_pair's_order": {"agree": 1, "disagree": 0}, "mean_difference": 0.08, "mean_absolute_difference_as_percent_of_the_mean_size": 0.0, "mean_absolute_difference_in_changes_between_members_as_percent_of_their_mean_size": 0.0}, "PBEsol against r²SCAN": {"on_each_member's_sign": {"agree": 2, "disagree": 0}, "on_each_pair's_order": {"agree": 1, "disagree": 0}, "mean_difference": 0.09, "mean_absolute_difference_as_percent_of_the_mean_size": 0.0, "mean_absolute_difference_in_changes_between_members_as_percent_of_their_mean_size": 2.7}}}, {"quantity": "shift from free Mo(C6H6)2's Mo bonded to 12 C, in eV", "methods_and_checks": ["Plane-wave PAW DFT in VASP 6.6.1, as the difference of total energies with and without a core hole, corrected on a surface for the hole's periodic images. Each functional takes the same structure, which r²SCAN+rVV10 in our DFT code relaxed, mostly from a learned potential's proposal. Each element's binding energies are tied to one measured line, so the functionals' agreement on their size shows little, and it's their changes between members that test them. The runs have a frozen core, and on our test molecules r²SCAN's 2p shifts of Al, Si, P and S were on average 6 to 7% larger than all-electron PySCF's, by up to 0.6 eV, and some metals' were off by as large a share or more. A small shift whose initial- and final-state parts nearly cancel can be off by a larger one. A member with unlike atoms of an element gives the sort that its note names. Unless the quantity names an element, that atom can be of another element from one member to the next, as the one that binds comes first. Outside metals each face has its own zero, its vacuum level, so a change of binding energy between faces includes that of their potentials, and spectra wouldn't show it as it stands. Members can differ in their site and coverage, and their own records have the known errors."], "members": [{"member": "amorphous Al₂O₃ with 7.2 OH per nm²", "note": "3d5/2 of Mo in Mo(C6H6)2 (which has no bond to the surface), bonded to 12 C; counted from free Mo(C6H6)2's Mo bonded to 12 C; its sort is unchecked against measurements", "r²SCAN": -0.51, "HSE06": -0.52, "PBEsol": -0.57}, {"member": "amorphous SiO₂ with 4.1 OH per nm²", "note": "3d5/2 of Mo in Mo(C6H6)2 (which has no bond to the surface), bonded to 12 C; counted from free Mo(C6H6)2's Mo bonded to 12 C; its sort is unchecked against measurements", "r²SCAN": 0.22, "HSE06": 0.21, "PBEsol": 0.18}], "agreement": {"margin": 0.1, "all methods": {"on_each_member's_sign": {"agree": 2, "disagree": 0}, "on_each_pair's_order": {"agree": 1, "disagree": 0}}, "HSE06 against r²SCAN": {"on_each_member's_sign": {"agree": 2, "disagree": 0}, "on_each_pair's_order": {"agree": 1, "disagree": 0}, "mean_difference": -0.01, "mean_absolute_difference_as_percent_of_the_mean_size": 2.7, "mean_absolute_difference_in_changes_between_members_as_percent_of_their_mean_size": 0.0}, "PBEsol against r²SCAN": {"on_each_member's_sign": {"agree": 2, "disagree": 0}, "on_each_pair's_order": {"agree": 1, "disagree": 0}, "mean_difference": -0.05, "mean_absolute_difference_as_percent_of_the_mean_size": 13.7, "mean_absolute_difference_in_changes_between_members_as_percent_of_their_mean_size": 2.7}}}, {"quantity": "C 1s binding energy from the clean face's vacuum level, in eV", "methods_and_checks": ["Plane-wave PAW DFT in VASP 6.6.1, as the difference of total energies with and without a core hole, corrected on a surface for the hole's periodic images. Each functional takes the same structure, which r²SCAN+rVV10 in our DFT code relaxed, mostly from a learned potential's proposal. Each element's binding energies are tied to one measured line, so the functionals' agreement on their size shows little, and it's their changes between members that test them. The runs have a frozen core, and on our test molecules r²SCAN's 2p shifts of Al, Si, P and S were on average 6 to 7% larger than all-electron PySCF's, by up to 0.6 eV, and some metals' were off by as large a share or more. A small shift whose initial- and final-state parts nearly cancel can be off by a larger one. A member with unlike atoms of an element gives the sort that its note names. Unless the quantity names an element, that atom can be of another element from one member to the next, as the one that binds comes first. Outside metals each face has its own zero, its vacuum level, so a change of binding energy between faces includes that of their potentials, and spectra wouldn't show it as it stands. Members can differ in their site and coverage, and their own records have the known errors."], "members": [{"member": "amorphous Al₂O₃ with 7.2 OH per nm²", "note": "1s of C in Mo(C6H6)2 (which has no bond to the surface), bonded to H, 2 C and Mo; its sort is unchecked against measurements", "r²SCAN": 289.25, "HSE06": 289.3, "PBEsol": 289.33}, {"member": "amorphous SiO₂ with 4.1 OH per nm²", "note": "1s of C in Mo(C6H6)2 (which has no bond to the surface), bonded to H, 2 C and Mo; its sort is unchecked against measurements", "r²SCAN": 290.06, "HSE06": 290.11, "PBEsol": 290.16}], "agreement": {"margin": 0.1, "all methods": {"on_each_member's_sign": {"agree": 2, "disagree": 0}, "on_each_pair's_order": {"agree": 1, "disagree": 0}}, "HSE06 against r²SCAN": {"on_each_member's_sign": {"agree": 2, "disagree": 0}, "on_each_pair's_order": {"agree": 1, "disagree": 0}, "mean_difference": 0.05, "mean_absolute_difference_as_percent_of_the_mean_size": 0.0, "mean_absolute_difference_in_changes_between_members_as_percent_of_their_mean_size": 0.0}, "PBEsol against r²SCAN": {"on_each_member's_sign": {"agree": 2, "disagree": 0}, "on_each_pair's_order": {"agree": 1, "disagree": 0}, "mean_difference": 0.09, "mean_absolute_difference_as_percent_of_the_mean_size": 0.0, "mean_absolute_difference_in_changes_between_members_as_percent_of_their_mean_size": 2.5}}}, {"quantity": "shift from free Mo(C6H6)2's C bonded to H, 2 C and Mo, in eV", "methods_and_checks": ["Plane-wave PAW DFT in VASP 6.6.1, as the difference of total energies with and without a core hole, corrected on a surface for the hole's periodic images. Each functional takes the same structure, which r²SCAN+rVV10 in our DFT code relaxed, mostly from a learned potential's proposal. Each element's binding energies are tied to one measured line, so the functionals' agreement on their size shows little, and it's their changes between members that test them. The runs have a frozen core, and on our test molecules r²SCAN's 2p shifts of Al, Si, P and S were on average 6 to 7% larger than all-electron PySCF's, by up to 0.6 eV, and some metals' were off by as large a share or more. A small shift whose initial- and final-state parts nearly cancel can be off by a larger one. A member with unlike atoms of an element gives the sort that its note names. Unless the quantity names an element, that atom can be of another element from one member to the next, as the one that binds comes first. Outside metals each face has its own zero, its vacuum level, so a change of binding energy between faces includes that of their potentials, and spectra wouldn't show it as it stands. Members can differ in their site and coverage, and their own records have the known errors."], "members": [{"member": "amorphous Al₂O₃ with 7.2 OH per nm²", "note": "1s of C in Mo(C6H6)2 (which has no bond to the surface), bonded to H, 2 C and Mo; counted from free Mo(C6H6)2's C bonded to H, 2 C and Mo; its sort is unchecked against measurements", "r²SCAN": -0.7, "HSE06": -0.7, "PBEsol": -0.75}, {"member": "amorphous SiO₂ with 4.1 OH per nm²", "note": "1s of C in Mo(C6H6)2 (which has no bond to the surface), bonded to H, 2 C and Mo; counted from free Mo(C6H6)2's C bonded to H, 2 C and Mo; its sort is unchecked against measurements", "r²SCAN": 0.12, "HSE06": 0.11, "PBEsol": 0.08}], "agreement": {"margin": 0.1, "all methods": {"on_each_member's_sign": {"agree": 1, "disagree": 0, "too_close_to_tell": 1}, "on_each_pair's_order": {"agree": 1, "disagree": 0}}, "HSE06 against r²SCAN": {"on_each_member's_sign": {"agree": 2, "disagree": 0}, "on_each_pair's_order": {"agree": 1, "disagree": 0}, "mean_difference": -0.005, "mean_absolute_difference_as_percent_of_the_mean_size": 1.2, "mean_absolute_difference_in_changes_between_members_as_percent_of_their_mean_size": 1.2}, "PBEsol against r²SCAN": {"on_each_member's_sign": {"agree": 1, "disagree": 0, "too_close_to_tell": 1}, "on_each_pair's_order": {"agree": 1, "disagree": 0}, "mean_difference": -0.045, "mean_absolute_difference_as_percent_of_the_mean_size": 11.0, "mean_absolute_difference_in_changes_between_members_as_percent_of_their_mean_size": 1.2}}}]}